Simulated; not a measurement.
{"formula": "TlCoScCl6", "space_group": "C2", "property": "orbital make-up of the electronic states", "method": {"name": "r²SCAN+U+rVV10 (U = 2.3 eV on Co), with Löwdin's projections of the states", "program": "our DFT code", "known_error": "In our tests on eleven compounds of Cr to Ni, VASP's U, which acts on other orbitals than our DFT code's, gave the d states 1 to 9 points more of the valence edge, in one made the lowest empty state another band's, and moved the d states' centre up by up to 0.4 eV and the anion's p down by up to 0.6 in the five where those were compared, while another choice of orbitals often changes a share by 10 to 60% of itself."}, "notes": ["Our DFT code projects the states on free atoms' orbitals, made orthogonal by Löwdin's method, and our own script averages over energy, so counts and shares are approximate.", "A shell's centre is the mean energy of the middle 80% of its filled states, over all its element's atoms, and its marks are the means around their 10% and 90% points. Its count includes its share of the bonds, so a formally empty shell has one too.", "Energies are from the valence-band top, and states are counted down to −12 eV, or −17 for Tl 6s, Tl 6p, Sc 3d and Cl 3p. A shell may have gaps between its marks, so its centre is a mean and needn't be a level. Weight in a distant band can pull a mark far out, and the centre too.", "The U lowers the filled states of the shell that it acts on and raises the empty ones, so these figures depend on its size.", "The shares of the highest filled and the lowest empty state are means over any states that are degenerate with them. Those within 0.3 eV can differ, since a flatter band nearby can outweigh that state.", "The rest of the states lies in shells that aren't named, such as most elements' outer s, or in no orbital, as between the atoms. Most metals' empty p shells aren't projected on, so their neighbours' counts and shares take in part of that weight.", "The d shell of Sc is wide enough to take in part of the neighbours' states, so its weight in the filled states can be too high.", "These states are calculated without spin–orbit coupling, which would split Tl 6p.", "The remaining notes are on the crystal's structure and ground state.", "The crystal's structure is within 0.1 Å of space group P312.", "In our tests on five chlorides and bromides, the gap in r²SCAN with a U was up to 1.5 eV too narrow.", "r²SCAN+U+rVV10 can choose the wrong magnetic order, or give one to a crystal that really has none.", "With a U, an order of the d orbitals can distort a crystal far more than it really does."], "caution": "The crystal's structure or ground state is in some doubt; see the notes after the results.", "values": {"filled_shells": {"Tl 6s": {"electrons_per_atom": 2.0, "centre_eV": -2.72, "lower_mark_eV": -4.7, "upper_mark_eV": -0.2}, "Tl 6p": {"electrons_per_atom": 0.7, "centre_eV": null, "lower_mark_eV": null, "upper_mark_eV": -1.3}, "Co 3d": {"electrons_per_atom": 7.2, "centre_eV": -3.08, "lower_mark_eV": -4.9, "upper_mark_eV": -0.7}, "Sc 3d": {"electrons_per_atom": 1.5, "centre_eV": null, "lower_mark_eV": null, "upper_mark_eV": -1.3}, "Cl 3p": {"electrons_per_atom": 5.5, "centre_eV": -2.14, "lower_mark_eV": -3.8, "upper_mark_eV": -0.9}}, "shares_within_0.3_eV_of_the_valence_band_top_percent": {"Cl 3p": 64, "Tl 6s": 24, "Co 3d": 9, "Sc 3d": 1, "Tl 6p": 1, "the rest": 1}, "shares_within_0.3_eV_of_the_conduction_band_bottom_percent": {"Co 3d": 90, "Sc 3d": 4, "Cl 3p": 3, "Tl 6p": 1, "the rest": 2}, "shares_of_the_highest_filled_state_percent": {"Cl 3p": 65, "Tl 6s": 24, "Co 3d": 9, "Sc 3d": 1, "the rest": 1}, "shares_of_the_lowest_empty_state_percent": {"Co 3d": 87, "Sc 3d": 6, "Cl 3p": 2, "Tl 6p": 2, "the rest": 2}}, "structure": {"cell": {"a": 6.399, "b": 11.118, "c": 6.928, "beta": 90.18}, "sites": [["Tl", "2a", 0, 0, 0], ["Co", "2b", 0, 0.6665, 0.5], ["Sc", "2b", 0, 0.3336, 0.5], ["Cl", "4c", 0.1225, 0.502, 0.7077], ["Cl", "4c", 0.1819, 0.8132, 0.7036], ["Cl", "4c", 0.1892, 0.1849, 0.7051]], "relaxed_in": "r²SCAN+U+rVV10 (U = 2.3 eV on Co)", "starting_structure": "a calculated one from the Alexandria database"}, "ground_state": {"method": "r²SCAN+U+rVV10", "program": "our DFT code", "energy_above_hull_meV_per_atom": 29, "magnetic_order": "antiferromagnetic", "kind_of_order_is_decided_in_this_method": false}, "notes_on_the_results": {"notes": ["Part of Tl 6p lies far down, among the s bands, which pull its lower mark down to −14.5 eV, and can pull its centre too, which comes out at −5.33 eV, so neither is given as a value.", "Part of Sc 3d lies far down, among the s bands, which pull its lower mark down to −11.6 eV, and can pull its centre too, which comes out at −3.19 eV, so neither is given as a value.", "The remaining notes are on the crystal's structure and ground state.", "The crystal's relaxation began in space group P312 with 9 atoms in the primitive cell, and didn't keep that symmetry.", "The magnetic order is undecided, since the lowest states are too close to rank with confidence.", "The gap depends on the order: in r²SCAN+U+rVV10 and on the same k-points, another state, with a net moment of 3.0 μB per formula unit, has a gap that is 0.22 eV narrower.", "The electrons with a U may settle in several states, and this is the lowest that a search found in this cell."]}, "run_times": {"this_property": ["Our DFT code, r²SCAN+U+rVV10 single point with density of states (18 atoms, 45 k-points, 490-point k-mesh for the density of states, spin-polarised): 3.4 min on 16 vCPUs (Intel Xeon)."]}}